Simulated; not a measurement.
{"formula": "Sc3Ru2Zn", "space_group": "P4/mmm", "property": "orbital make-up of the electronic states", "method": {"name": "r²SCAN, with Löwdin's projections of the states", "program": "our DFT code", "known_error": "In our tests on 61 crystals, our DFT code and VASP agreed within 0.05 eV on a centre and 1 point on a share nine times in ten, but another choice of orbitals often changes a share by 10 to 60% of itself, and typically moves a centre by 0.1 eV, or by 0.3 for an early metal's d and 0.7 for a metal's p."}, "notes": ["Our DFT code projects the states on free atoms' orbitals, made orthogonal by Löwdin's method, and our own script averages over energy, so counts and shares are approximate.", "A shell's centre is the mean energy of the middle 80% of its filled states, over all its element's atoms, and its marks are the means around their 10% and 90% points. Its count includes its share of the bonds, so a formally empty shell has one too.", "In our tests against measurement (in arXiv:1505.05245 and arXiv:2007.11150), r²SCAN put the d states of Zn and Cd 1.6 to 3.2 eV too high.", "Energies are from the Fermi level, and states are counted down to −12 eV, or −17 for Sc 3d and Zn 3d. A shell may have gaps between its marks, so its centre is a mean and needn't be a level. Weight in a distant band can pull a mark far out, and the centre too.", "Densities of states are of both spins, and are converged to about 5%, except beside narrow peaks and in dips. Those at the Fermi level are averaged over about 0.1 eV, so beside a steep edge they take in its tail.", "The rest of the states lies in shells that aren't named, such as most elements' outer s, or in no orbital, as between the atoms. Most metals' empty p shells aren't projected on, so their neighbours' counts and shares take in part of that weight.", "The d shell of Sc is wide enough to take in part of the neighbours' states, so its weight in the filled states and at the Fermi level can be too high."], "structure": {"cell": {"a": 3.243, "c": 9.749}, "sites": [["Sc", "1a", 0, 0, 0], ["Sc", "2g", 0, 0, 0.3168], ["Ru", "2h", 0.5, 0.5, 0.1666], ["Zn", "1d", 0.5, 0.5, 0.5]], "relaxed_in": "r²SCAN", "starting_structure": "a calculated one, made by putting other elements into a structure from the Materials Project or the Crystallography Open Database and relaxing it with the learned potential PET-OMat"}, "values": {"filled_shells": {"Sc 3d": {"electrons_per_atom": 1.9, "centre_eV": -1.82, "lower_mark_eV": -3.5, "upper_mark_eV": -0.4}, "Ru 4d": {"electrons_per_atom": 7.6, "centre_eV": -1.89, "lower_mark_eV": -3.1, "upper_mark_eV": -0.8}, "Zn 3d": {"electrons_per_atom": 9.9, "centre_eV": -7.23, "lower_mark_eV": -7.4, "upper_mark_eV": -7.1}}, "states_at_the_fermi_level_per_eV_per_atom": 0.63, "mean_states_per_eV_per_atom_in_ranges_from_the_fermi_level": {"−1.5 to 0 eV": 1.05, "−0.3 to 0 eV": 0.67, "0 to 0.3 eV": 0.53, "0 to 1.5 eV": 0.4}, "shares_at_the_fermi_level_percent": {"Sc 3d": 45, "Ru 4d": 21, "the rest": 34}, "states_at_the_fermi_level_per_eV_per_atom_of_its_element": {"Sc 3d": 0.57, "Ru 4d": 0.39, "Zn 3d": 0.016}}, "ground_state": {"method": "r²SCAN", "program": "our DFT code", "energy_above_hull_meV_per_atom": 1, "magnetic_order": "none"}, "notes_on_the_results": {"notes": ["Within 1.5 eV of the Fermi level the density of states, per eV and atom and averaged over about 0.1 eV, is highest (1.67) at −1.40 eV. Within 1.5 eV of the Fermi level it is lowest (0.30) at +0.80 eV."]}, "run_times": {"this_property": ["Our DFT code, r²SCAN single point with density of states (6 atoms, 484 k-points, 2,800-point k-mesh for the density of states): 29 s on 4 vCPUs (AMD EPYC)."]}}